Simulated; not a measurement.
{"formula": "Ba4SiP4", "space_group": "P4_2/nmc", "property": "effective masses", "method": {"name": "r²SCAN+rVV10 without spin–orbit coupling or phonons, as the bare bands' conductivity masses, averaged over each edge's carriers at 300 K", "program": "The DFT code and BoltzTraP2 26.3.1"}, "notes": ["A carrier's mass is the harmonic mean over directions.", "The distance to the next band is the least at one k-point, among the states within 0.1 eV of the edge.", "Spin–orbit coupling splits a degenerate valence top, and can make the holes' density-of-states mass lighter.", "Coordinates of k are in the reciprocal axes of the conventional cell."], "caution": "Some of these results are doubtful; see the notes after them.", "values": {"electron_mass_mₑ": 0.55, "electron_masses_by_direction_mₑ": {"in the ab plane": 0.51, "along c": 0.65}, "electron_density_of_states_mass_mₑ": 0.82, "effective_density_of_conduction_states_at_300_K_per_cm3": 1.9e+19, "conduction_bottom_at": "near k = (0, 0, 0.25)", "distance_to_the_next_conduction_band_eV": 0.48, "hole_mass_mₑ": 0.97, "hole_masses_by_direction_mₑ": {"in the ab plane": 1.0, "along c": 0.91}, "hole_density_of_states_mass_mₑ": 1.5, "effective_density_of_valence_states_at_300_K_per_cm3": 4.8e+19, "valence_top_at": "Γ", "distance_to_the_next_valence_band_eV": 0.0}, "structure": {"origin_choice": 2, "cell": {"a": 9.114, "c": 6.65}, "sites": [["Ba", "8g", 0.25, 0.0203, 0.5718], ["Si", "2a", 0.75, 0.25, 0.75], ["P", "8g", 0.25, 0.538, 0.0604]], "relaxed_in": "r²SCAN+rVV10", "starting_structure": "a calculated one from the Alexandria database"}, "ground_state": {"method": "r²SCAN+rVV10", "program": "dft", "energy_above_hull_meV_per_atom": 32, "magnetic_order": "none"}, "notes_on_the_results": {"notes": ["Two bands meet at the valence top, to within 5 meV.", "The gap of these bands, 0.57 eV, is well under HSE06's with spin–orbit coupling, 0.96, so their edges may be other states than the real ones, or have other shapes.", "The remaining notes are on the crystal's structure and ground state.", "The crystal lies 32 meV per atom above another structure of this formula, one from the Materials Project in space group P-43n.", "At its size, the gap in r²SCAN+rVV10 is typically 20 to 40% too narrow, by our tests, and can be under half the real one."], "on_the_method": {"known_error": "These bands' gap is far from HSE06's, which our tests don't cover, and a light band's mass can then be off by a factor of two or more."}}, "run_times": {"this_property": ["r²SCAN+rVV10 single point with band energies, 6 runs (18 atoms, 54 k-points): from 9 s (bands at 24 k-points) to 41 s (bands at 320 k-points) on 16 vCPUs (AMD EPYC), summing to 2.4 min.", "r²SCAN+rVV10 single point with band energies (18 atoms, 54 k-points, bands at 1 k-point): 13 s on 4 vCPUs (AMD EPYC).", "BoltzTraP2, band interpolation and Boltzmann transport (18 atoms, 9 bands, 380 irreducible k-points): 12 s on 4 vCPUs (Intel Xeon).", "Together these used 39 vCPU-minutes."]}}